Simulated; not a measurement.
{"formula": "CoNiZn2", "space_group": "P4/mmm", "property": "altermagnetism and spin splitting", "method": {"name": "r²SCAN", "program": "dft", "known_error": "Its classing of a given order agreed with a second analysis for all 137 antiferromagnets in our tests, so it is as sure as the calculated order and structure."}, "notes": ["The remaining notes are on the crystal's structure and ground state.", "r²SCAN puts the magnetic metals Cr, Fe and Co too low in energy beside many of their compounds, so one that has been made can seem unstable, most of all where that element is among its competing phases.", "r²SCAN can give a metal moments that are too large, or that the real one lacks, and can choose the wrong order."], "caution": "The crystal's structure or ground state is in some doubt; see the notes after the results.", "values": {"is_altermagnet": false, "largest_spin_moment_within_a_sphere_μB": 1.38}, "structure": {"cell": {"a": 4.016, "c": 2.909}, "sites": [["Co", "1a", 0, 0, 0], ["Ni", "1c", 0.5, 0.5, 0], ["Zn", "2e", 0, 0.5, 0.5]], "relaxed_in": "r²SCAN", "starting_structure": "a calculated one from the Alexandria database"}, "ground_state": {"method": "r²SCAN", "program": "dft", "energy_above_hull_meV_per_atom": 79, "magnetic_order": "antiferromagnetic"}, "notes_on_the_results": {"notes": ["In the calculated order, spins are opposed in all of the Co–Co pairs at 2.91 Å and in half at 4.02 Å. The real crystal's pattern can be another.", "It isn't an altermagnet, since a translation takes one spin's atoms to the other's, which makes the two spins' bands the same at every k-point. None of the orders that were searched is one.", "The remaining notes are on the crystal's structure and ground state.", "Another structure of this formula, one built by analogy with a form of NiRhZn₂, in space group Fm-3m, lies 8 meV per atom below the crystal.", "A non-collinear magnetic order, of which none was calculated, is likely to be lower."]}}